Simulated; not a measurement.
{"series": "F atoms through sheets with no defect", "what_changes": "the sheet", "about": "These values are gathered from the members' own records, and the series may have further members that aren't given here. A pair of members is compared in the methods that have both. The methods disagree on it if two put it in opposite orders, each by more than any stated margin, and it's otherwise too close to tell if one is within that margin. Signs are counted likewise. A percentage is null where the mean size is within the margin. Agreement between methods doesn't show that they're right.", "quantities": [{"quantity": "the barrier for one neutral atom to pass through, from where it lands on the upper face (0 where it falls into the opening; a low one can hide a deep trap, as it leaves out the energy to get away), in eV", "methods_and_checks": ["Plane-wave PAW DFT in VASP 6.6.1, on a neutral, free-standing sheet. r²SCAN+rVV10 (in TaS₂ and NbS₂, rev-vdW-DF2) relaxed the minima and paths, which the learned potential PET-MAD-S 1.6 proposed, and the other functionals are single points at its structures. Energies are static, with no zero-point terms. This kind missed its only measured barrier: r²SCAN+rVV10 gives 4.2 eV for H through flat graphene, four times the 1.0 eV that one lab infers for it (Sun et al., arXiv:1912.09220), perhaps of another process. H's binding to graphene is within 3% of a value inferred from its lifetime on graphite, and Si's bond in graphene's vacancy within 4% of its imaged length. Six of seven observed sites or moments are right. The exception is H on h-BN, which is seen on B in a thin film, and here rests unbonded. Nothing is checked for the chalcogenides, or for a barrier at a defect. The search can miss a lower path or minimum. Two random cases that were searched again, harder and from another seed, gave the same within 1 meV, which is too few to say how often. The cell's size is still untested for atoms. The other functionals are at the main one's lattice constant, so part of their spread is strain. In graphene and h-BN, RPBE gains about 0.8 eV for each Å by which the sheet's bonds lengthen in all, which can be most of a low barrier, and rev-vdW-DF2 a third of that. "], "members": [{"member": "graphene", "note": "In r²SCAN+rVV10 the top lies 7.8 eV over the free atom, so a landed atom leaves the sheet more easily than it passes, unless leaving has as high a barrier, which wasn't calculated.", "r²SCAN+rVV10": 9.28, "HSE06+D3(BJ)": 9.41, "rev-vdW-DF2": 9.09, "RPBE+D3(0)": 9.13}, {"member": "hexagonal bilayer SiO₂", "note": "The top lies between the bonded atom and the unbonded one, so the barrier is that of getting off the landing, and not the opening's own. The atom passes the sheet's middle with no covalent bond, at about -0.37 eV from the free atom, in r²SCAN+rVV10 on the quicker settings. Another proposed path gave no reliable top, and could be lower.", "r²SCAN+rVV10": 0.91, "HSE06+D3(BJ)": 1.09, "rev-vdW-DF2": 0.72, "RPBE+D3(0)": 0.95}, {"member": "monolayer 1H-MoS₂", "note": "In r²SCAN+rVV10 the top lies 1.8 eV over the free atom, so a landed atom leaves the sheet more easily than it passes, unless leaving has as high a barrier, which wasn't calculated.", "r²SCAN+rVV10": 3.13, "HSE06+D3(BJ)": 3.33, "rev-vdW-DF2": 3.13, "RPBE+D3(0)": 3.52}, {"member": "monolayer 1H-WSe₂", "note": "In r²SCAN+rVV10 the top lies 1.6 eV over the free atom, so a landed atom leaves the sheet more easily than it passes, unless leaving has as high a barrier, which wasn't calculated.", "r²SCAN+rVV10": 3.08, "HSE06+D3(BJ)": 3.15, "rev-vdW-DF2": 3.02, "RPBE+D3(0)": 3.44}, {"member": "monolayer 1H-WS₂", "note": "In r²SCAN+rVV10 the top lies 2.2 eV over the free atom, so a landed atom leaves the sheet more easily than it passes, unless leaving has as high a barrier, which wasn't calculated.", "r²SCAN+rVV10": 3.54, "HSE06+D3(BJ)": 3.62, "rev-vdW-DF2": 3.43, "RPBE+D3(0)": 3.92}, {"member": "monolayer h-BN", "note": "In r²SCAN+rVV10 the top lies 3.7 eV over the free atom, so a landed atom leaves the sheet more easily than it passes, unless leaving has as high a barrier, which wasn't calculated.", "r²SCAN+rVV10": 5.32, "HSE06+D3(BJ)": 5.2, "rev-vdW-DF2": 5.49, "RPBE+D3(0)": 5.37}], "agreement": {"margin": 0.1, "all methods": {"on_each_member's_sign": {"agree": 6, "disagree": 0}, "on_each_pair's_order": {"agree": 14, "disagree": 0, "too_close_to_tell": 1}}, "HSE06+D3(BJ) against r²SCAN+rVV10": {"on_each_member's_sign": {"agree": 6, "disagree": 0}, "on_each_pair's_order": {"agree": 14, "disagree": 0, "too_close_to_tell": 1}, "mean_difference": 0.09, "mean_absolute_difference_as_percent_of_the_mean_size": 3.1, "mean_absolute_difference_in_changes_between_members_as_percent_of_their_mean_size": 4.0}, "rev-vdW-DF2 against r²SCAN+rVV10": {"on_each_member's_sign": {"agree": 6, "disagree": 0}, "on_each_pair's_order": {"agree": 14, "disagree": 0, "too_close_to_tell": 1}, "mean_difference": -0.0633, "mean_absolute_difference_as_percent_of_the_mean_size": 2.9, "mean_absolute_difference_in_changes_between_members_as_percent_of_their_mean_size": 4.9}, "RPBE+D3(0) against r²SCAN+rVV10": {"on_each_member's_sign": {"agree": 6, "disagree": 0}, "on_each_pair's_order": {"agree": 14, "disagree": 0, "too_close_to_tell": 1}, "mean_difference": 0.178, "mean_absolute_difference_as_percent_of_the_mean_size": 5.4, "mean_absolute_difference_in_changes_between_members_as_percent_of_their_mean_size": 8.2}}}, {"quantity": "the atom's binding energy in the deepest minimum that was found at the opening with the sheet's atoms in their places, from the free atom (positive where it binds), in eV", "methods_and_checks": ["Plane-wave PAW DFT in VASP 6.6.1, on a neutral, free-standing sheet. r²SCAN+rVV10 (in TaS₂ and NbS₂, rev-vdW-DF2) relaxed the minima and paths, which the learned potential PET-MAD-S 1.6 proposed, and the other functionals are single points at its structures. Energies are static, with no zero-point terms. This kind missed its only measured barrier: r²SCAN+rVV10 gives 4.2 eV for H through flat graphene, four times the 1.0 eV that one lab infers for it (Sun et al., arXiv:1912.09220), perhaps of another process. H's binding to graphene is within 3% of a value inferred from its lifetime on graphite, and Si's bond in graphene's vacancy within 4% of its imaged length. Six of seven observed sites or moments are right. The exception is H on h-BN, which is seen on B in a thin film, and here rests unbonded. Nothing is checked for the chalcogenides, or for a barrier at a defect. The search can miss a lower path or minimum. Two random cases that were searched again, harder and from another seed, gave the same within 1 meV, which is too few to say how often. The cell's size is still untested for atoms. The other functionals are at the main one's lattice constant, so part of their spread is strain. In graphene and h-BN, RPBE gains about 0.8 eV for each Å by which the sheet's bonds lengthen in all, which can be most of a low barrier, and rev-vdW-DF2 a third of that. "], "members": [{"member": "graphene", "r²SCAN+rVV10": 1.51, "HSE06+D3(BJ)": 1.24, "rev-vdW-DF2": 1.89, "RPBE+D3(0)": 1.53}, {"member": "hexagonal bilayer SiO₂", "note": "Another proposed path gave no reliable top, and could be lower.", "r²SCAN+rVV10": 1.03, "HSE06+D3(BJ)": 0.81, "rev-vdW-DF2": 1.18, "RPBE+D3(0)": 1.09}, {"member": "monolayer 1H-MoS₂", "r²SCAN+rVV10": 1.38, "HSE06+D3(BJ)": 1.13, "rev-vdW-DF2": 1.73, "RPBE+D3(0)": 1.44}, {"member": "monolayer 1H-WSe₂", "r²SCAN+rVV10": 1.52, "HSE06+D3(BJ)": 1.25, "rev-vdW-DF2": 1.94, "RPBE+D3(0)": 1.67}, {"member": "monolayer 1H-WS₂", "r²SCAN+rVV10": 1.31, "HSE06+D3(BJ)": 1.04, "rev-vdW-DF2": 1.68, "RPBE+D3(0)": 1.4}, {"member": "monolayer h-BN", "r²SCAN+rVV10": 1.63, "HSE06+D3(BJ)": 1.09, "rev-vdW-DF2": 2.08, "RPBE+D3(0)": 1.8}], "agreement": {"margin": 0.1, "all methods": {"on_each_member's_sign": {"agree": 6, "disagree": 0}, "on_each_pair's_order": {"agree": 8, "disagree": 2, "too_close_to_tell": 5}}, "HSE06+D3(BJ) against r²SCAN+rVV10": {"on_each_member's_sign": {"agree": 6, "disagree": 0}, "on_each_pair's_order": {"agree": 9, "disagree": 2, "too_close_to_tell": 4}, "mean_difference": -0.303, "mean_absolute_difference_as_percent_of_the_mean_size": 21.7, "mean_absolute_difference_in_changes_between_members_as_percent_of_their_mean_size": 44.1}, "rev-vdW-DF2 against r²SCAN+rVV10": {"on_each_member's_sign": {"agree": 6, "disagree": 0}, "on_each_pair's_order": {"agree": 13, "disagree": 0, "too_close_to_tell": 2}, "mean_difference": 0.353, "mean_absolute_difference_as_percent_of_the_mean_size": 25.3, "mean_absolute_difference_in_changes_between_members_as_percent_of_their_mean_size": 45.7}, "RPBE+D3(0) against r²SCAN+rVV10": {"on_each_member's_sign": {"agree": 6, "disagree": 0}, "on_each_pair's_order": {"agree": 12, "disagree": 0, "too_close_to_tell": 3}, "mean_difference": 0.0917, "mean_absolute_difference_as_percent_of_the_mean_size": 6.6, "mean_absolute_difference_in_changes_between_members_as_percent_of_their_mean_size": 27.9}}}]}